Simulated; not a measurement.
{"formula": "In4SnSe8", "space_group": "R3m", "property": "piezoelectric response", "method": {"name": "r²SCAN+rVV10, from the Berry phases and stresses of strained cells, the Born charges and the vibrations at Γ, at 0 K, with the response to a field in r²SCAN", "program": "dft", "known_error": "In our tests of r²SCAN on three crystals like wurtzite, d₃₃ was 2 to 20% from the measured one, and a soft crystal's coefficients, or those whose electrons' and atoms' parts largely cancel, can be much further off."}, "notes": ["The coefficients are the independent ones of one domain, in Voigt's notation, with x along a and y in the plane of a and b. e is for a held strain, and d for a free crystal. Both change sign in the inverted crystal.", "The values leave out spin–orbit coupling."], "caution": "Some of these results are doubtful; see the notes after them.", "structure": {"cell": {"a": 7.906, "c": 19.347}, "sites": [["In", "3a", 0, 0, 0], ["In", "9b", 0.152, 0.848, 0.4665], ["Sn", "3a", 0, 0, 0.6205], ["Se", "3a", 0, 0, 0.3804], ["Se", "3a", 0, 0, 0.8664], ["Se", "9b", 0.1546, 0.8454, 0.716], ["Se", "9b", 0.1677, 0.8323, 0.2166]], "relaxed_in": "r²SCAN+rVV10", "starting_structure": "a calculated one, made by putting other elements into a structure from the Materials Project or the Crystallography Open Database and relaxing it with the learned potential PET-OMat"}, "values": {"largest_longitudinal_e_C_per_m2": null, "largest_longitudinal_d_pC_per_N": null, "largest_shear_d_pC_per_N": null, "size_of_hydrostatic_d_pC_per_N": null, "largest_longitudinal_g_mV_m_per_N": null, "largest_thickness_coupling_k2_percent": null, "largest_shear_thickness_coupling_k2_percent": null, "largest_clamped_film_e31f_C_per_m2": null, "largest_harvesting_figure_GPa": null, "e_C_per_m2": null, "d_pC_per_N": null}, "ground_state": {"method": "r²SCAN+rVV10", "program": "dft", "energy_above_hull_meV_per_atom": 12, "magnetic_order": "none"}, "notes_on_the_results": {"notes": ["Those differ slightly, which adds to the error of any difference between the runs, and can by itself fail a check.", "The numbers that follow are only as calculated, and are too unsure to count as results. In r²SCAN+rVV10 the least direct gap is only 0.23 eV, under our limit of 0.3 eV, below which the response to a field may not be converged.", "Piezoelectric stress coefficients, with x along a and y in the plane of a and b: e₁₅ = −0.05, e₂₂ = 0.05, e₃₁ = −0.11 and e₃₃ = 0.16 C/m². Strain coefficients, for a free crystal, as calculated but too unsure to count: d₁₅ = −3.0, d₂₂ = 0.4, d₃₁ = −1.6 and d₃₃ = 2.8 pC/N.", "Elastic constants, with the atoms free and no field: C₁₁ = 78.0, C₁₂ = 35.4, C₁₃ = 28.6, C₃₃ = 90.9, C₄₄ = 14.3 and C₁₄ = 10.9 GPa.", "The longitudinal e is largest in size along c, at +0.16 C/m². Of that, +0.13 comes from the electrons with the atoms held, and +0.03 from the atoms' shifts.", "A plate's most nearly longitudinal thickness vibration has a coupling k² of up to 0.2%, with the plate's normal along c. Along it, the static permittivity with the cell held is 16.3, and the stiffness against stretching is 91 GPa. A shear thickness vibration's k² is up to 0.4%, with the normal along (x, y, z) = (0.00, −0.58, 0.81). Its motion is along (x, y, z) = (0.00, 0.82, 0.57), with an e of 0.13 C/m² in size and a stiffness at zero field of 29.8 GPa. The static permittivity along that normal is 15.8.", "In a film that its substrate holds in the plane, the transverse coefficient e₃₁,f, which is the charge on its faces for a stretch in the plane, is up to 0.16 C/m² in size, with the film's normal along (x, y, z) = (0.00, −0.08, 1.00). With that normal, e₃₁,f is −0.16 C/m² for a stretch along (x, y, z) = (1.00, 0.00, 0.00), against −0.14 for one across that. Of the −0.16, −0.11 comes from the electrons with the atoms held, and −0.05 from the atoms' shifts. The harvesting figure e₃₁,f²/ε is up to 0.18 GPa, with the normal along (x, y, z) = (0.00, −0.08, 1.00), where the film's relative permittivity is 16.3.", "In size, the largest longitudinal d is 2.8 pC/N, along c. The largest voltage coefficient g of a plate with electrodes on its faces, which is d over the free crystal's permittivity, both along its normal, is 19.4 mV m/N, along c. The largest shear coefficient of any cut is 4.3 pC/N in size, with the field along (x, y, z) = (0.00, −0.53, 0.85), and the shear in a plane that contains the field. The hydrostatic coefficient, which is the polarisation that an equal pressure on all sides gives, is 0.5 pC/N in size. For a field along the polar axis, in whichever sense gives the larger result, the least of the three principal strain coefficients is −1.6 pC/N.", "The remaining notes are on the crystal's structure and ground state.", "In r²SCAN+rVV10, a gap as narrow as this crystal's is often half the real one, or less."]}, "run_times": {"this_property": ["r²SCAN+rVV10 finite-difference Γ-point phonons with their ground state (13 atoms, 5×5×5 k-mesh): 12 s on one H100 GPU.", "r²SCAN DFPT permittivity and Born charges with their ground state (13 atoms, 5×5×5 k-mesh, further k-points of its own for the field's response): 2.0 min on 16 vCPUs (AMD EPYC).", "r²SCAN+rVV10 single point with Berry-phase polarisation, 2 runs (13 atoms, 6×6×6 k-mesh): 17 to 45 s each on 16 vCPUs (Intel Xeon).", "r²SCAN+rVV10 single point with Berry-phase polarisation, 3 runs (13 atoms, 6×6×6 k-mesh): 2.5 to 3.0 min each on 16 vCPUs (Intel Xeon), summing to 8.3 min.", "Together these used 3.0 vCPU-hours and 12 s of an H100."]}}